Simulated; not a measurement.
{"formula": "K2TeBr6", "space_group": "P4/mnc", "property": "orbital make-up of the electronic states", "method": {"name": "r²SCAN+rVV10, with Löwdin's projections of the states", "program": "our DFT code", "known_error": "In our tests on 61 crystals, our DFT code and VASP agreed within 0.05 eV on a centre and 1 point on a share nine times in ten, but another choice of orbitals often changes a share by 10 to 60% of itself, and typically moves a centre by 0.1 eV, or by 0.3 for an early metal's d and 0.7 for a metal's p."}, "notes": ["Our DFT code projects the states on free atoms' orbitals, made orthogonal by Löwdin's method, and our own script averages over energy, so counts and shares are approximate.", "A shell's centre is the mean energy of the middle 80% of its filled states, over all its element's atoms, and its marks are the means around their 10% and 90% points. Its count includes its share of the bonds, so a formally empty shell has one too.", "Energies are from the valence-band top, and states are counted down to −17 eV. A shell may have gaps between its marks, so its centre is a mean and needn't be a level. Weight in a distant band can pull a mark far out, and the centre too.", "The shares of the highest filled and the lowest empty state are means over any states that are degenerate with them. Those within 0.3 eV can differ, since a flatter band nearby can outweigh that state.", "The rest of the states lies in shells that aren't named, such as most elements' outer s, or in no orbital, as between the atoms. Most metals' empty p shells aren't projected on, so their neighbours' counts and shares take in part of that weight.", "These states are calculated without spin–orbit coupling, which would split Br 4p and Te 5p.", "The remaining notes are on the crystal's structure and ground state.", "A real form can lie above another if it is made at high pressure or temperature. DFT can also misrank two forms, as r²SCAN puts rutile above anatase, and hcp Co above bcc.", "The gap of a halide in r²SCAN+rVV10 is typically 25 to 35% too narrow, by our tests.", "With spin–orbit coupling a gap in r²SCAN+rVV10 is usually too narrow, so it needn't be nearer the real one than the gap without."], "values": {"filled_shells": {"K 3p": {"electrons_per_atom": 6.0, "centre_eV": -12.67, "lower_mark_eV": -12.7, "upper_mark_eV": -12.6}, "Te 5s": {"electrons_per_atom": 2.0, "centre_eV": -10.83, "lower_mark_eV": -15.3, "upper_mark_eV": -1.7}, "Te 5p": {"electrons_per_atom": 2.9, "centre_eV": null, "lower_mark_eV": null, "upper_mark_eV": -4.0}, "Br 4p": {"electrons_per_atom": 5.4, "centre_eV": -1.73, "lower_mark_eV": -3.8, "upper_mark_eV": -0.7}}, "shares_within_0.3_eV_of_the_valence_band_top_percent": {"Br 4p": 86, "Te 5s": 14, "the rest": 1}, "shares_within_0.3_eV_of_the_conduction_band_bottom_percent": {"Te 5p": 51, "Br 4p": 42, "the rest": 7}, "shares_of_the_highest_filled_state_percent": {"Br 4p": 87, "Te 5s": 13, "the rest": 1}, "shares_of_the_lowest_empty_state_percent": {"Te 5p": 53, "Br 4p": 40, "the rest": 8}}, "structure": {"cell": {"a": 7.317, "c": 11.037}, "sites": [["K", "4d", 0, 0.5, 0.25], ["Te", "2a", 0, 0, 0], ["Br", "4e", 0, 0, 0.2464], ["Br", "8h", 0.1979, 0.3129, 0]], "relaxed_in": "r²SCAN+rVV10", "starting_structure": "a calculated one from the Materials Project"}, "ground_state": {"method": "r²SCAN+rVV10", "program": "our DFT code", "energy_above_hull_meV_per_atom": 8, "magnetic_order": "none"}, "notes_on_the_results": {"notes": ["Part of Te 5p lies far down, among the s bands, which pull its lower mark down to −11.8 eV, and can pull its centre too, which comes out at −4.98 eV, so neither is given as a value.", "The highest energy at which K 3p holds most of the states is −12.57 eV, and the next band begins 1.60 eV above that.", "The remaining notes are on the crystal's structure and ground state.", "The crystal lies 8 meV per atom above another structure of this formula, a measured one (COD 2107057) in space group P2_1/c."]}, "run_times": {"this_property": ["Our DFT code, r²SCAN+rVV10 single point with density of states (18 atoms, 48 k-points, 320-point k-mesh for the density of states): 46 s on 16 vCPUs (AMD EPYC)."]}}